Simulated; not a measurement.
{"formula": "Sr2FeWO6", "space_group": "P-1", "property": "magnetic ground state among collinear orders", "method": {"name": "r²SCAN+U (U = 2.5 eV on Fe and 3 eV on W)", "program": "dft", "known_error": "On oxides and halides with a U in our tests, it told rightly whether a magnet has a net moment or is an antiferromagnet in 158 of 184, missed measured ordered moments by 0.3 μB on average, and gave an order to 10 of 11 that really have none. Its competing phases and elements may have used any of our builds. Put on one zero, their energies agreed within 0.13 meV per atom in nine of ten, but about one magnetic run in fifty ended in another state."}, "notes": ["The moments are spins alone, and a site's is that within a sphere whose radius is about 0.4 of its atom's shortest bond.", "A label such as Fe2 counts that element's sites, in the structure's order.", "The values with spin–orbit coupling rest on a further run, with no atom moved and the spins started along c. All the others leave it out.", "In our tests on oxides, the gap in r²SCAN with a U missed measured ones by 0.5 eV on average, and was about as often too wide as too narrow."], "caution": "Some of these results are doubtful; see the notes after them.", "values": {"magnetic_order": "antiferromagnetic", "kind_of_order_is_decided_in_this_method": true, "net_moment_μB_per_formula_unit": 0.0, "site_moments_μB": {"Fe2": [3.45, -3.45], "Fe1": [3.45, -3.45], "O5": [0.04, -0.04], "O1": [0.04, -0.04]}, "with_spin_orbit": {"sizes_of_spin_moments_μB": {"Fe": 3.45}}, "without_it_on_the_same_k_points": {"sizes_of_spin_moments_μB": {"Fe": 3.45}}, "list_of_orders": [{"order": "the ground state's order (spins opposed in none of the Fe2–Fe2 pairs at 5.58 Å, all of the Fe1–Fe2 pairs at 5.60 Å and none at 5.64 Å)", "energy_meV_per_magnetic_atom": -10.7}, {"order": "spins opposed in all of the Fe2–Fe2 pairs at 5.58 Å, none of the Fe1–Fe2 pairs at 5.60 Å and none at 5.64 Å", "energy_meV_per_magnetic_atom": -7.9}, {"order": "spins opposed in all of the Fe2–Fe2 pairs at 5.58 Å, none of the Fe1–Fe2 pairs at 5.60 Å and all at 5.64 Å", "energy_meV_per_magnetic_atom": -7.2}, {"order": "parallel spins", "energy_meV_per_magnetic_atom": 0}]}, "structure": {"cell": {"a": 5.578, "b": 5.662, "c": 9.701, "alpha": 89.45, "beta": 73.37, "gamma": 60.85}, "sites": [["Sr", "2i", 0.2422, 0.3795, 0.1267], ["Sr", "2i", 0.2523, 0.8744, 0.6218], ["Fe", "1a", 0, 0, 0], ["Fe", "1g", 0, 0.5, 0.5], ["W", "2i", 0.4943, 0.7521, 0.2485], ["O", "2i", 0.201, 0.8559, 0.1537], ["O", "2i", 0.2299, 0.3471, 0.6524], ["O", "2i", 0.2408, 0.0931, 0.3791], ["O", "2i", 0.2629, 0.5914, 0.8801], ["O", "2i", 0.3095, 0.583, 0.3807], ["O", "2i", 0.3294, 0.0866, 0.8838]], "relaxed_in": "r²SCAN+U (U = 2.5 eV on Fe and 3 eV on W)", "starting_structure": "a calculated one from the Materials Project"}, "ground_state": {"method": "r²SCAN+U", "program": "dft", "energy_above_hull_meV_per_atom": 0}, "notes_on_the_results": {"notes": ["By their coarse meshes of k-points, the list's energies can be several meV off.", "The crystal's relaxation began in space group P1 with 20 atoms in the primitive cell, and ended within 0.03 Å of the higher symmetry of space group P-1.", "The lowest calculated mixture of competing phases rests on the fitted energy of Fe, with which that metal's compounds are usually off by 0.1 eV for each of its atoms, and seldom by over 0.3. Alloys and other metal-rich compounds of Fe are left out in r²SCAN+U, and one of them might lower the mixture.", "Spins are opposed in all of the Fe1–Fe2 pairs at 5.59 Å and in none at 5.64 Å. The spins form alternating (0 1 −1) layers, 4.6 Å apart.", "This is the lowest state found from 13 collinear starts. The list's distances and energies, per Fe, are from rougher runs with fewer k-points, on the structure relaxed from parallel spins. With the two compared states relaxed and with the full k-points, this state lies 10.3 meV per Fe below parallel spins. The list leaves out further states, from −5.4 up.", "The electrons with a U may settle in several states, and this is the lowest that a search found in this cell."]}}